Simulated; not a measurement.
{"material": "amorphous Hf₀.₇Ga₀.₃O₁.₈₅ on GaN", "family": "amorphous insulators on GaN and silicon carbide", "design": {"channel": "GaN", "host": "Hf", "guest": "Ga", "share": 0.3, "nitrogen": 0}, "what": "one cell of amorphous Hf₀.₇Ga₀.₃O₁.₈₅", "formula": "Ga12Hf28O74", "method": "Quenched from the melt with the learned potential PET-MAD, which also gave the vibrations, and relaxed with its cell in r²SCAN (our DFT code). The gap with vibrations is from one snapshot, so its difference from the gap at rest is noisy. A gap is at Γ. It passes over one filled level for every 20 anions, and up to as many empty ones that are spread over fewer than ten atoms. The optical permittivity is from r²SCAN in VASP.", "check_against_measurements": {"summary": "Barriers for holes were compared with 18 photoemission values from three groups, mostly of simple oxides on GaN. A change of insulator within one group's values was 0.63 eV off, against 1.03 eV for predicting no change, but among the metal oxides alone it was hardly better than predicting no change. Barriers for electrons failed the same check (1.6 eV off, no better than no change), and oxynitrides, the interface's own dipole and the other properties are unchecked.", "properties": {"barrier for holes": {"bar": "missed, with an error in a change of 0.63 eV, where 0.5 was allowed and predicting no change gives 1.03", "least_change_taken_as_resolved": "0.65 eV"}}, "failed": {"barrier for electrons": "an error in a change of 1.63 eV, against a bar of 0.50 and 1.60 for predicting no change"}}, "known_limit": "Against 12 measured cases on GaN and SiC, ten of this method's conduction edges were within about 0.8 eV, as often high as low. MgO's was about 3 eV too low, and that of an oxide of Al and Ti 1.5 eV too high. So a change in the barrier for electrons between insulators was no better than predicting none.", "caveats": ["By our own rule, a cell is partly crystallised if its cations' strongest Bragg peak is over half a perfect crystal's. Glassy ones have 0.15 to 0.4 of it, and some lie between.", "The hybrid's gaps of these glasses can miss those of real films by about 2 eV either way. Silica's is 9.9 eV against a measured 8.9 (Afanas'ev and Stesmans, 2000), and MgO's barriers on GaN are 2.3 eV for holes and 0.1 for electrons, against a measured 1.2 and 2.8 (Supardan and colleagues, 2019)."], "quench_ps": 13.8, "partly_crystallised": false, "density_g_cm3": 7.996, "optical_permittivity_zz": 3.961, "gap_ev": {"r2scan": 4.289, "hse06": 5.386, "dielectric_dependent_pbe0": 6.157, "dielectric_dependent_pbe0_with_vibrations": 5.964}, "cations": {"Ga": {"anions_around": 4.417, "median_bond_angstrom": 1.884}, "Hf": {"anions_around": 6.5, "median_bond_angstrom": 2.111}}, "largest_force_left_ev_angstrom": 0.041, "structure_from_learned_potential": {"lattice_angstrom": [[11.362, 0.0, 0.0], [0.0, 11.362, 0.0], [0.0, 0.0, 11.362]], "sites_fractional": [["Hf", 0.9856, 0.8243, 0.2297], ["Ga", 0.4039, 0.0246, 0.373], ["Ga", 0.2029, 0.7351, 0.6432], ["Ga", 0.8519, 0.7641, 0.659], ["Hf", 0.7182, 0.2114, 0.9503], ["O", 0.2411, 0.0973, 0.3903], ["O", 0.0419, 0.8209, 0.4095], ["O", 0.6815, 0.2365, 0.1489], ["Hf", 0.7605, 0.9284, 0.0848], ["O", 0.6662, 0.3273, 0.8161], ["O", 0.5224, 0.7787, 0.8642], ["O", 0.1211, 0.9864, 0.5608], ["Hf", 0.278, 0.8183, 0.1507], ["O", 0.3028, 0.5287, 0.5572], ["O", 0.6476, 0.0013, 0.2274], ["O", 0.3312, 0.6603, 0.2372], ["O", 0.7464, 0.8714, 0.9098], ["O", 0.9156, 0.9938, 0.2668], ["O", 0.4103, 0.9789, 0.8215], ["Ga", 0.0328, 0.9734, 0.7045], ["O", 0.3958, 0.7545, 0.0324], ["Hf", 0.466, 0.3587, 0.8591], ["Ga", 0.0078, 0.6661, 0.4533], ["Hf", 0.1935, 0.9139, 0.4204], ["O", 0.4605, 0.5032, 0.9821], ["O", 0.3978, 0.4528, 0.3357], ["Hf", 0.9464, 0.3027, 0.7355], ["O", 0.1806, 0.6598, 0.8977], ["O", 0.977, 0.4459, 0.1252], ["Ga", 0.7081, 0.5417, 0.7353], ["O", 0.9307, 0.2265, 0.2097], ["Hf", 0.3508, 0.6202, 0.4128], ["Hf", 0.2154, 0.4872, 0.9082], ["O", 0.699, 0.6989, 0.6736], ["O", 0.609, 0.0251, 0.0155], ["O", 0.7725, 0.5175, 0.2484], ["O", 0.9068, 0.2292, 0.8881], ["Hf", 0.5556, 0.6566, 0.9908], ["O", 0.3673, 0.0782, 0.0988], ["Hf", 0.4394, 0.0783, 0.6627], ["O", 0.0864, 0.3392, 0.6358], ["Hf", 0.7954, 0.5169, 0.433], ["O", 0.7022, 0.4599, 0.5738], ["Hf", 0.9108, 0.4753, 0.9515], ["Hf", 0.4023, 0.5001, 0.16], ["O", 0.4005, 0.3122, 0.1569], ["O", 0.5457, 0.4909, 0.7326], ["O", 0.2346, 0.3157, 0.4704], ["O", 0.5347, 0.2346, 0.9737], ["Hf", 0.3314, 0.2792, 0.3293], ["Hf", 0.2614, 0.2067, 0.0643], ["O", 0.6839, 0.8823, 0.4931], ["O", 0.0993, 0.1273, 0.0609], ["O", 0.9379, 0.6425, 0.9951], ["O", 0.232, 0.4954, 0.0908], ["O", 0.5855, 0.9462, 0.68], ["Hf", 0.7276, 0.034, 0.6267], ["O", 0.3424, 0.7132, 0.7243], ["O", 0.3531, 0.8926, 0.2973], ["O", 0.1482, 0.8434, 0.7526], ["O", 0.8627, 0.6773, 0.5228], ["O", 0.7902, 0.3391, 0.3793], ["O", 0.9339, 0.8599, 0.0585], ["O", 0.0195, 0.1861, 0.4237], ["O", 0.5956, 0.1506, 0.5738], ["O", 0.4687, 0.1585, 0.3174], ["O", 0.7943, 0.0843, 0.4624], ["O", 0.7971, 0.8096, 0.2519], ["Hf", 0.0584, 0.7938, 0.9255], ["Hf", 0.5327, 0.1418, 0.138], ["Hf", 0.8143, 0.3501, 0.1922], ["O", 0.8568, 0.4634, 0.7718], ["O", 0.9685, 0.6498, 0.2885], ["O", 0.2594, 0.7621, 0.4867], ["O", 0.0596, 0.4162, 0.8739], ["O", 0.7805, 0.3771, 0.0152], ["O", 0.6702, 0.6489, 0.392], ["Ga", 0.9756, 0.095, 0.9599], ["Hf", 0.3366, 0.821, 0.8682], ["Hf", 0.1389, 0.4617, 0.5225], ["Hf", 0.0556, 0.1238, 0.2535], ["O", 0.9235, 0.74, 0.8014], ["O", 0.0133, 0.9692, 0.8684], ["O", 0.1357, 0.9381, 0.2407], ["O", 0.8298, 0.0803, 0.0307], ["O", 0.5515, 0.598, 0.1662], ["O", 0.8141, 0.2478, 0.6221], ["O", 0.28, 0.139, 0.6655], ["O", 0.121, 0.7261, 0.1396], ["O", 0.1735, 0.5414, 0.3593], ["O", 0.2127, 0.8781, 0.9887], ["Hf", 0.1506, 0.1722, 0.5616], ["Ga", 0.6266, 0.7323, 0.5264], ["Ga", 0.6975, 0.6625, 0.2287], ["Hf", 0.7576, 0.9559, 0.3515], ["O", 0.0926, 0.6285, 0.5942], ["O", 0.8781, 0.9254, 0.649], ["O", 0.4698, 0.2599, 0.7125], ["O", 0.2989, 0.3117, 0.9303], ["O", 0.1912, 0.2537, 0.2246], ["O", 0.3319, 0.4735, 0.7821], ["O", 0.4, 0.9804, 0.5232], ["Ga", 0.4148, 0.5734, 0.6728], ["Ga", 0.8681, 0.2262, 0.4604], ["O", 0.97, 0.4836, 0.4595], ["O", 0.7059, 0.5978, 0.8964], ["Ga", 0.8096, 0.7225, 0.9256], ["Hf", 0.0926, 0.5561, 0.1998], ["Hf", 0.6343, 0.3088, 0.6482], ["Hf", 0.5942, 0.9442, 0.8547], ["O", 0.4823, 0.6585, 0.5317], ["O", 0.7032, 0.0922, 0.8009], ["O", 0.0198, 0.1395, 0.6894], ["O", 0.6936, 0.7416, 0.0766]]}, "structure_after_r2scan": {"lattice_angstrom": [[11.346, 0.011, -0.121], [0.011, 11.088, -0.128], [-0.121, -0.128, 11.588]], "sites_fractional": [["Hf", 0.9872, 0.8243, 0.2249], ["Ga", 0.4103, 0.0207, 0.3788], ["Ga", 0.2042, 0.7423, 0.6381], ["Ga", 0.8591, 0.7611, 0.6549], ["Hf", 0.7118, 0.2099, 0.9496], ["O", 0.2465, 0.0981, 0.3967], ["O", 0.0367, 0.8289, 0.4045], ["O", 0.6745, 0.2409, 0.1566], ["Hf", 0.7611, 0.9292, 0.0859], ["O", 0.6627, 0.3288, 0.8202], ["O", 0.5164, 0.7746, 0.8666], ["O", 0.1233, 0.9843, 0.5628], ["Hf", 0.2789, 0.8235, 0.1484], ["O", 0.3002, 0.5319, 0.5549], ["O", 0.6461, 0.0001, 0.2259], ["O", 0.3247, 0.655, 0.2357], ["O", 0.746, 0.8642, 0.9139], ["O", 0.9081, 0.9975, 0.2564], ["O", 0.413, 0.9794, 0.8201], ["Ga", 0.0384, 0.9741, 0.709], ["O", 0.3963, 0.7591, 0.0357], ["Hf", 0.4662, 0.357, 0.8589], ["Ga", 0.0028, 0.6704, 0.4453], ["Hf", 0.192, 0.9164, 0.4202], ["O", 0.4526, 0.5044, 0.9822], ["O", 0.4025, 0.4508, 0.336], ["Hf", 0.9514, 0.3052, 0.7364], ["O", 0.1895, 0.6637, 0.8981], ["O", 0.9834, 0.4473, 0.1222], ["Ga", 0.7055, 0.5425, 0.7378], ["O", 0.9307, 0.2346, 0.2113], ["Hf", 0.3515, 0.6184, 0.4122], ["Hf", 0.2213, 0.4855, 0.9061], ["O", 0.7048, 0.7001, 0.6733], ["O", 0.612, 0.0272, 0.0128], ["O", 0.7764, 0.5238, 0.2544], ["O", 0.9093, 0.2404, 0.8906], ["Hf", 0.5543, 0.6595, 0.9956], ["O", 0.3637, 0.0716, 0.0969], ["Hf", 0.4405, 0.0736, 0.6649], ["O", 0.0814, 0.3443, 0.6293], ["Hf", 0.7874, 0.5171, 0.436], ["O", 0.7016, 0.4588, 0.5764], ["Hf", 0.9157, 0.4613, 0.9564], ["Hf", 0.4038, 0.4951, 0.1605], ["O", 0.4008, 0.3046, 0.1596], ["O", 0.5444, 0.4896, 0.7306], ["O", 0.237, 0.3159, 0.473], ["O", 0.5332, 0.2359, 0.9758], ["Hf", 0.3311, 0.2767, 0.3337], ["Hf", 0.2611, 0.2072, 0.0652], ["O", 0.6819, 0.8857, 0.49], ["O", 0.0961, 0.1317, 0.0637], ["O", 0.9374, 0.6378, 0.9846], ["O", 0.2334, 0.4854, 0.0862], ["O", 0.5902, 0.9345, 0.6805], ["Hf", 0.7282, 0.0291, 0.6242], ["O", 0.3408, 0.7159, 0.7224], ["O", 0.3533, 0.8894, 0.2992], ["O", 0.1536, 0.8486, 0.7545], ["O", 0.8584, 0.6838, 0.5136], ["O", 0.786, 0.3368, 0.3805], ["O", 0.9331, 0.8586, 0.0577], ["O", 0.0196, 0.1856, 0.4235], ["O", 0.5958, 0.1461, 0.5748], ["O", 0.4696, 0.1548, 0.3181], ["O", 0.7994, 0.08, 0.4654], ["O", 0.8021, 0.8036, 0.2574], ["Hf", 0.0594, 0.7952, 0.9287], ["Hf", 0.5311, 0.1398, 0.1394], ["Hf", 0.8081, 0.3532, 0.1951], ["O", 0.8536, 0.4646, 0.7767], ["O", 0.981, 0.6497, 0.2822], ["O", 0.2583, 0.7637, 0.4848], ["O", 0.0647, 0.4147, 0.869], ["O", 0.7773, 0.3764, 0.0207], ["O", 0.6584, 0.6488, 0.3941], ["Ga", 0.9736, 0.1009, 0.9603], ["Hf", 0.3331, 0.8206, 0.8703], ["Hf", 0.1355, 0.4641, 0.5173], ["Hf", 0.0532, 0.1278, 0.2524], ["O", 0.9311, 0.7383, 0.7952], ["O", 0.0108, 0.9706, 0.8701], ["O", 0.1344, 0.9421, 0.2409], ["O", 0.8292, 0.0849, 0.0274], ["O", 0.5537, 0.5875, 0.1666], ["O", 0.8154, 0.2456, 0.6252], ["O", 0.2823, 0.1386, 0.6654], ["O", 0.1223, 0.7266, 0.1308], ["O", 0.1778, 0.5328, 0.3577], ["O", 0.2115, 0.884, 0.9892], ["Hf", 0.1531, 0.1737, 0.5631], ["Ga", 0.6231, 0.7362, 0.5307], ["Ga", 0.6909, 0.6665, 0.2345], ["Hf", 0.7574, 0.955, 0.349], ["O", 0.0891, 0.6378, 0.5858], ["O", 0.8827, 0.9263, 0.6506], ["O", 0.472, 0.2555, 0.7135], ["O", 0.3014, 0.3059, 0.9295], ["O", 0.1927, 0.2531, 0.2278], ["O", 0.331, 0.4698, 0.7784], ["O", 0.4036, 0.9744, 0.5241], ["Ga", 0.4123, 0.5725, 0.672], ["Ga", 0.8683, 0.2271, 0.4636], ["O", 0.9661, 0.4883, 0.453], ["O", 0.6981, 0.6019, 0.897], ["Ga", 0.8158, 0.7167, 0.9074], ["Hf", 0.1049, 0.5547, 0.1979], ["Hf", 0.6351, 0.3075, 0.6529], ["Hf", 0.5951, 0.9395, 0.8523], ["O", 0.4806, 0.6589, 0.5363], ["O", 0.7011, 0.0909, 0.7998], ["O", 0.0282, 0.1417, 0.6951], ["O", 0.6732, 0.7556, 0.0922]]}, "run_times": ["r²SCAN and HSE06 on the channel's crystal in our DFT code (4 atoms): 11 s on 16 vCPUs (Intel Xeon).", "melt, quench and vibrations of the glass with PET-MAD, 6 runs (114 atoms): 1,248 to 3,515 s each on 4 vCPUs (AMD EPYC, Intel Xeon).", "r²SCAN relaxation of the glass in our DFT code, 6 runs (114 atoms): 141 to 385 s each on 16 vCPUs (AMD EPYC).", "levels of the glass in our DFT code, once with HSE06 and twice with dielectric-dependent PBE0, 6 runs (114 atoms): 635 to 1,113 s each on 16 vCPUs (AMD EPYC, Intel Xeon).", "melt and quench of the insulator on the channel with PET-MAD, 10 runs (291 atoms): 1,010 to 2,972 s each on 16 vCPUs (AMD EPYC, Intel Xeon).", "r²SCAN relaxation of the stack in our DFT code, 10 runs (381 atoms): 409 to 801 s each on 16 vCPUs (AMD EPYC, Intel Xeon)."]}